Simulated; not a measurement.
{"subject": "A step of wet etching: the Hf–O bond of Hf(OH)₃–OTi(OH)₃, attacked in water by H₃PO₄, with 3 further water molecules", "context": "The cluster is a free molecule that stands for one site of doped or mixed HfO₂, with no lattice to hold it. A metal starts with at most four neighbours here, fewer than it has in many solids, and so may react far more easily than its film. Its levels include its uptake of water, which is taken to be fast, so they aren't like for like with a nonmetal's. It can take up only the case's own few waters, which it shares with any second metal, so it may still have too few. The etchant is met in hot phosphoric acid. Clusters and etchants are crossed systematically, so this needn't be a workable etch, and one step's rate isn't a film's etch rate.", "cluster_smiles": "[OH][Ti]([OH])([OH])[O:2][Hf:1]([OH])([OH])[OH]", "etchant_smiles": "[OH:3]P(O)(O)=O", "numbered_atoms": "1 is the centre, 2 leaves it, and 3 or an atom like it attacks. Protons on N, O, S and halogens are free to move, so the names are of the starting forms.", "total_charge": 0, "method": {"search": "A learned potential (OrbMol-v2), with a correction for the solvent that we fitted to DFT, searched at random for the complexes, intermediates and saddles, with protons passing directly or by way of the other molecules. It kept only paths on which the named etchant breaks the named bond, though a water may bind the centre too, and which leave the cluster's other bonds whole. So an attack by another of the molecules, on another bond or on a capping group may be faster. It also left out structures with a further bridge to a metal, which can be much lower. Most of that search ran on a quicker network that we taught to copy the potential, which then refined the lowest. A second search tried more of the waters on each metal, and other ways of sharing them and their protons, at the minima and saddles of the likelier paths, and a third did so again at those that then seemed to decide the barrier. DFT converged those that seemed clearly lower, and ωB97M-V chose among them. B3LYP-D4 binds each of a metal's ligands about 10 kJ/mol more weakly than ωB97M-V. That, and its liking for H₃O⁺, were then allowed for in choosing those forms, the paths and the side wells. All structures are closed shells, so no path by way of radicals, or of the solid's own electrons and holes, was searched.", "structures_and_vibrations": "B3LYP-D4 in PySCF, in a C-PCM continuum of water with SMD's radii (but at least 2 Å for metals), then converged the lowest candidates, followed each saddle downhill to both its ends by relaxations in short steps, and gave the vibrations, by differences of its forces. Its basis is def2-SVP on H to F, and def2-TZVP on heavier atoms without the main groups' f functions, with diffuse functions on N, chalcogens and halogens. Every structure, vibration and energy here is from DFT or beyond. ", "energies": "Final energies are single points by PySCF, in the def2-TZVPD basis with density fitting, in SMD's continuum of water at 25 °C, with SMD18's radii for Br and I and at least 2 Å for each metal. Elements past Kr have def2's scalar-relativistic core potentials, and there is no other relativity, no spin–orbit coupling and no counterpoise correction. The second continuum is C-PCM, with 1.2 times the van der Waals radii (1.32 Å for H, and at least 2.4 Å for metals) and no surface tensions. The values in a vacuum are on the same structures. There most ions with two or more negative charges don't bind their last electrons, which only the basis holds in. CCSD(T) is a composite estimate of its basis limit in a vacuum, with ωB97M-V's solvation energy added: Hartree–Fock in quadruple zeta, MP2's correlation extrapolated from triple and quadruple zeta (both by PySCF), and Psi4's DLPNO-CCSD(T) less its local MP2 in triple zeta, with its normal cut-offs, but for a tight one on pairs and looser ones on triples. The bases are jun-cc-pV(n+d)Z for H, B to F and Al to Cl, cc-pwCVnZ for the d block, and aug-cc-pwCVnZ less its highest diffuse shell for the heavier p block, with core potentials from Cu on. The d block's outer cores and the heavier p block's d shells are correlated, and other cores are frozen. On 14 small reactions of ours, the local approximation was 0.014 eV (0.6% of their mean size) from canonical CCSD(T) on average, and at most 0.04 eV (3%), and bound every complex a little too weakly.", "charges_and_bond_orders": "Charges, Wiberg's bond orders (both in intrinsic atomic orbitals) and frontier levels are ωB97M-V's in SMD. Atoms are numbered by their lines in that point's own structure, and angles are in degrees.", "free_energies": "A free energy adds to each method's energy the zero-point and thermal terms of a rigid rotor and harmonic oscillator, with Grimme's free-rotor entropy for soft modes, at 1 mol/L. Each state is the lowest arrangement that was found for it, with no symmetry number or entropy of conformers, so values are for one bond. Changes of conformer and of hydrogen bonds, the moves of protons away from an intermediate's centre or within the reactants' and products' complexes, and a metal's uptake of water are all taken to be fast.", "barriers_and_rates": "The barrier is the largest rise in free energy along the path, from the separate reactants, their complex, or any intermediate that is reached before that rise's top. B3LYP-D4, with estimated thermal terms, judges which minima off the path are so reached. But where such a minimum seemed deep enough to raise the barrier, and its way in lay within about 30 kJ/mol of that top, ωB97M-V at 25 °C settles it for all methods. Every method's barrier is along the path that is lowest by ωB97M-V, which needn't be its own lowest. Rates are Eyring's, with no tunnelling or recrossing. The continuum is that of pure water at 25 °C at every temperature, which is a rough stand-in for a hot or concentrated bath, and its own entropy is counted in the energy. Bringing molecules together costs a gas's entropy here, so a barrier from the separate reactants probably grows too fast with temperature, by roughly 15 kJ/mol in 100 K, and these rates give no reliable activation energy."}, "known_errors": "These calculations missed their check against measurements, in every method. On 31 measured rates of molecules in water, ωB97M-V's barriers are 13 kJ/mol (17%) off on average, which is over a hundredfold in rate. It orders 49 of 53 clearly different pairs of molecules' rates rightly, but its differences are about as far off as the measured ones are large. Against 19 etch rates of Si, Ge and their compounds, each taken as one site's barrier, it's 27 kJ/mol (30%) off, and orders only 16 of 21 clear pairs rightly, so it doesn't predict selectivities. Its 22 activation energies are 30 kJ/mol (51%) too low on average. No molecule tested an oxidation, fluoride's attack on Si, or any bond of Si or Ge but Si–O, and nothing tested HfO₂, ZrO₂, a low-k film or any III–V compound but AlN. For metals, ωB97M-V's barriers are 15 kJ/mol (29%) too low on average for eight exchanges on dissolved Al and Ga. Against nine etch rates of metals' oxides they are 44 (54%) too low, and order only 8 of 14 clear pairs rightly. In our own tests, three new searches in place of the one, with an earlier and less thorough way of following them up, moved 102 barriers by 4 kJ/mol (6%) on average, 13 of them by over 10, and by at most 26. Converging and vibrating the structures again in a triple-zeta basis on every atom moved 21 smaller cases' barriers by 1.2 kJ/mol (1.4%) on average, and by at most 4. The forces leave out the grid's response. Adding it, on a finer grid, moved 34 structures' free energies by 0.3 kJ/mol on average (0.4% of a typical barrier), and by at most 3.", "separate_reactants": {"about": "The zero of every level is the cluster alone at 1 mol/L, and the etchant together with its waters at 1 mol/L, each in the continuum. Its metal has taken up no more water there, so the other levels include any that it then binds.", "cluster": {"centre": "Hf6", "centre's_charge": 1.89, "centre's_neighbours": [{"atoms": "Hf6–O5", "group": "O(Ti), which leaves", "length_ang": 1.998, "bond_order": 0.81, "charge": -0.8, "hydrogen_bonds_accepted": 0}, {"atoms": "Hf6–O7", "group": "OH", "length_ang": 1.988, "bond_order": 0.88, "charge": -0.87, "hydrogen_bonds_accepted": 0, "angle_from_the_leaving_atom": 112}, {"atoms": "Hf6–O8", "group": "OH", "length_ang": 1.979, "bond_order": 0.9, "charge": -0.86, "hydrogen_bonds_accepted": 0, "angle_from_the_leaving_atom": 114}, {"atoms": "Hf6–O9", "group": "OH", "length_ang": 2.001, "bond_order": 0.81, "charge": -0.85, "hydrogen_bonds_accepted": 1, "angle_from_the_leaving_atom": 101}], "highest_filled_eV": -10.966, "lowest_empty_eV": 0.52}, "etchant_with_its_waters": {"molecules": "H₃PO₄ + 3 H₂O", "highest_filled_eV": -11.023, "imaginary_modes_counted_as_real_per_cm": ["14i"]}}, "mechanism": "binding first: the metal takes a new group, beside its waters or in place of one, and the bond breaks afterwards", "lowest_path_found": [{"point": "the reactants' complex", "molecules": "HfTiH₁₁O₉⁺ + H₂PO₄⁻ + H₂O", "free_energy_at_25_C_kJ_per_mol": {"ωB97M-V": -79.1, "PBE0-D3(BJ)": -72.2, "r²SCAN-D4": -81.8, "LC-ωPBE-D3(BJ)": -79.5, "ωB97M-V in C-PCM": -95.6}, "energy_without_thermal_terms_by_ωB97M-V_kJ_per_mol": -169.1, "centre": "Hf6", "centre's_charge": 1.74, "centre's_neighbours": [{"atoms": "Hf6–O5", "group": "O(Ti), which leaves", "length_ang": 2.037, "bond_order": 0.73, "charge": -0.77, "hydrogen_bonds_accepted": 0}, {"atoms": "Hf6–O7", "group": "OH₂", "length_ang": 2.243, "bond_order": 0.37, "charge": -0.71, "hydrogen_bonds_accepted": 0, "angle_from_the_leaving_atom": 160}, {"atoms": "Hf6–O8", "group": "OH", "length_ang": 1.994, "bond_order": 0.89, "charge": -0.85, "hydrogen_bonds_accepted": 0, "angle_from_the_leaving_atom": 101}, {"atoms": "Hf6–O9", "group": "OH₂", "length_ang": 2.27, "bond_order": 0.35, "charge": -0.72, "hydrogen_bonds_accepted": 0, "angle_from_the_leaving_atom": 85}, {"atoms": "Hf6–O15", "group": "OH", "length_ang": 1.997, "bond_order": 0.88, "charge": -0.85, "hydrogen_bonds_accepted": 0, "angle_from_the_leaving_atom": 100}, {"atoms": "Hf6–O17", "group": "OH₂", "length_ang": 2.27, "bond_order": 0.35, "charge": -0.71, "hydrogen_bonds_accepted": 0, "angle_from_the_leaving_atom": 87}]}, {"point": "saddle 1", "what": "Between the two ends of its descents, Hf6–O14 forms.", "unstable_mode_per_cm": "81i", "that_mode_mostly_changes": ["Hf6–O14"], "free_energy_at_25_C_kJ_per_mol": {"ωB97M-V": -47.0, "PBE0-D3(BJ)": -27.7, "r²SCAN-D4": -47.9, "LC-ωPBE-D3(BJ)": -41.9, "ωB97M-V in C-PCM": -74.1}, "energy_without_thermal_terms_by_ωB97M-V_kJ_per_mol": -149.5, "centre": "Hf6", "centre's_charge": 1.74, "centre's_neighbours": [{"atoms": "Hf6–O5", "group": "O(Ti), which leaves", "length_ang": 2.076, "bond_order": 0.62, "charge": -0.75, "hydrogen_bonds_accepted": 0}, {"atoms": "Hf6–O7", "group": "OH₂", "length_ang": 2.316, "bond_order": 0.32, "charge": -0.72, "hydrogen_bonds_accepted": 0, "angle_from_the_leaving_atom": 84}, {"atoms": "Hf6–O8", "group": "OH", "length_ang": 1.993, "bond_order": 0.9, "charge": -0.83, "hydrogen_bonds_accepted": 0, "angle_from_the_leaving_atom": 110}, {"atoms": "Hf6–O9", "group": "OH", "length_ang": 2.009, "bond_order": 0.84, "charge": -0.87, "hydrogen_bonds_accepted": 0, "angle_from_the_leaving_atom": 154}, {"atoms": "Hf6–O14", "group": "O(P)", "length_ang": 2.878, "bond_order": 0.12, "charge": -1.04, "hydrogen_bonds_accepted": 1, "angle_from_the_leaving_atom": 80}, {"atoms": "Hf6–O16", "group": "OH₂", "length_ang": 2.283, "bond_order": 0.36, "charge": -0.69, "hydrogen_bonds_accepted": 0, "angle_from_the_leaving_atom": 82}, {"atoms": "Hf6–O17", "group": "OH₂", "length_ang": 2.238, "bond_order": 0.4, "charge": -0.7, "hydrogen_bonds_accepted": 0, "angle_from_the_leaving_atom": 78}]}, {"point": "intermediate 1", "what": "an intermediate with the bond whole, and a new group other than water on the metal", "molecules": "HfTiH₁₁PO₁₂ + 2 H₂O", "free_energy_at_25_C_kJ_per_mol": {"ωB97M-V": -107.3, "PBE0-D3(BJ)": -96.3, "r²SCAN-D4": -105.3, "LC-ωPBE-D3(BJ)": -106.9, "ωB97M-V in C-PCM": -143.5}, "energy_without_thermal_terms_by_ωB97M-V_kJ_per_mol": -191.8, "centre": "Hf6", "centre's_charge": 1.7, "centre's_neighbours": [{"atoms": "Hf6–O5", "group": "O(Ti), which leaves", "length_ang": 2.06, "bond_order": 0.68, "charge": -0.74, "hydrogen_bonds_accepted": 0}, {"atoms": "Hf6–O7", "group": "OH", "length_ang": 2.049, "bond_order": 0.72, "charge": -0.83, "hydrogen_bonds_accepted": 1, "angle_from_the_leaving_atom": 96}, {"atoms": "Hf6–O8", "group": "OH", "length_ang": 1.959, "bond_order": 0.97, "charge": -0.81, "hydrogen_bonds_accepted": 0, "angle_from_the_leaving_atom": 99}, {"atoms": "Hf6–O9", "group": "OH₂", "length_ang": 2.262, "bond_order": 0.37, "charge": -0.73, "hydrogen_bonds_accepted": 0, "angle_from_the_leaving_atom": 86}, {"atoms": "Hf6–O14", "group": "O(P)", "length_ang": 2.13, "bond_order": 0.5, "charge": -0.97, "hydrogen_bonds_accepted": 0, "angle_from_the_leaving_atom": 90}, {"atoms": "Hf6–O17", "group": "OH₂", "length_ang": 2.243, "bond_order": 0.37, "charge": -0.7, "hydrogen_bonds_accepted": 0, "angle_from_the_leaving_atom": 166}]}, {"point": "saddle 2", "what": "Between the two ends of its descents, H26 moves from O12 to O5.", "unstable_mode_per_cm": "862i", "that_mode_mostly_changes": ["O12–H26", "O5–H26"], "free_energy_at_25_C_kJ_per_mol": {"ωB97M-V": -67.4, "PBE0-D3(BJ)": -56.4, "r²SCAN-D4": -72.9, "LC-ωPBE-D3(BJ)": -68.0, "ωB97M-V in C-PCM": -80.8}, "energy_without_thermal_terms_by_ωB97M-V_kJ_per_mol": -149.6, "centre": "Hf6", "centre's_charge": 1.73, "centre's_neighbours": [{"atoms": "Hf6–O5", "group": "OH(Ti), which leaves", "length_ang": 2.203, "bond_order": 0.44, "charge": -0.77, "hydrogen_bonds_accepted": 0}, {"atoms": "Hf6–O7", "group": "OH₂", "length_ang": 2.309, "bond_order": 0.31, "charge": -0.71, "hydrogen_bonds_accepted": 0, "angle_from_the_leaving_atom": 84}, {"atoms": "Hf6–O8", "group": "OH₂", "length_ang": 2.236, "bond_order": 0.38, "charge": -0.7, "hydrogen_bonds_accepted": 0, "angle_from_the_leaving_atom": 81}, {"atoms": "Hf6–O9", "group": "OH", "length_ang": 1.984, "bond_order": 0.92, "charge": -0.83, "hydrogen_bonds_accepted": 0, "angle_from_the_leaving_atom": 168}, {"atoms": "Hf6–O14", "group": "O(P)", "length_ang": 2.077, "bond_order": 0.63, "charge": -0.95, "hydrogen_bonds_accepted": 0, "angle_from_the_leaving_atom": 83}, {"atoms": "Hf6–O16", "group": "OH", "length_ang": 1.995, "bond_order": 0.88, "charge": -0.85, "hydrogen_bonds_accepted": 0, "angle_from_the_leaving_atom": 93}], "other_changing_bonds": [{"atoms": "O5–H26", "length_ang": 1.178, "bond_order": 0.43}, {"atoms": "O12–H26", "length_ang": 1.254, "bond_order": 0.38}]}, {"point": "intermediate 2", "what": "an intermediate with the bond whole, and a new group other than water on the metal", "molecules": "HfTiH₁₃PO₁₃ + H₂O", "free_energy_at_25_C_kJ_per_mol": {"ωB97M-V": -97.4, "PBE0-D3(BJ)": -82.1, "r²SCAN-D4": -92.0, "LC-ωPBE-D3(BJ)": -103.1, "ωB97M-V in C-PCM": -113.2}, "energy_without_thermal_terms_by_ωB97M-V_kJ_per_mol": -194.8, "centre": "Hf6", "centre's_charge": 1.75, "centre's_neighbours": [{"atoms": "Hf6–O5", "group": "OH(Ti), which leaves", "length_ang": 2.14, "bond_order": 0.52, "charge": -0.79, "hydrogen_bonds_accepted": 0}, {"atoms": "Hf6–O7", "group": "OH", "length_ang": 2.045, "bond_order": 0.73, "charge": -0.84, "hydrogen_bonds_accepted": 1, "angle_from_the_leaving_atom": 86}, {"atoms": "Hf6–O8", "group": "OH", "length_ang": 1.989, "bond_order": 0.89, "charge": -0.84, "hydrogen_bonds_accepted": 0, "angle_from_the_leaving_atom": 95}, {"atoms": "Hf6–O9", "group": "OH₂", "length_ang": 2.283, "bond_order": 0.35, "charge": -0.71, "hydrogen_bonds_accepted": 0, "angle_from_the_leaving_atom": 85}, {"atoms": "Hf6–O14", "group": "O(P)", "length_ang": 2.082, "bond_order": 0.6, "charge": -0.96, "hydrogen_bonds_accepted": 0, "angle_from_the_leaving_atom": 90}, {"atoms": "Hf6–O17", "group": "OH₂", "length_ang": 2.192, "bond_order": 0.44, "charge": -0.7, "hydrogen_bonds_accepted": 0, "angle_from_the_leaving_atom": 173}]}, {"point": "saddle 3", "what": "Between the two ends of its descents, Hf6–O5 breaks.", "unstable_mode_per_cm": "109i", "that_mode_mostly_changes": ["O5–Hf6"], "free_energy_at_25_C_kJ_per_mol": {"ωB97M-V": -39.2, "PBE0-D3(BJ)": -21.1, "r²SCAN-D4": -37.1, "LC-ωPBE-D3(BJ)": -43.3, "ωB97M-V in C-PCM": -51.3}, "energy_without_thermal_terms_by_ωB97M-V_kJ_per_mol": -142.3, "centre": "Hf6", "centre's_charge": 1.76, "centre's_neighbours": [{"atoms": "Hf6–O5", "group": "OH(Ti), which leaves", "length_ang": 3.11, "bond_order": 0.08, "charge": -0.82, "hydrogen_bonds_accepted": 1}, {"atoms": "Hf6–O7", "group": "OH₂", "length_ang": 2.243, "bond_order": 0.39, "charge": -0.71, "hydrogen_bonds_accepted": 0, "angle_from_the_leaving_atom": 124}, {"atoms": "Hf6–O8", "group": "OH", "length_ang": 1.987, "bond_order": 0.92, "charge": -0.83, "hydrogen_bonds_accepted": 0, "angle_from_the_leaving_atom": 152}, {"atoms": "Hf6–O9", "group": "OH₂", "length_ang": 2.195, "bond_order": 0.44, "charge": -0.71, "hydrogen_bonds_accepted": 0, "angle_from_the_leaving_atom": 68}, {"atoms": "Hf6–O14", "group": "O(P)", "length_ang": 2.109, "bond_order": 0.55, "charge": -0.97, "hydrogen_bonds_accepted": 0, "angle_from_the_leaving_atom": 73}, {"atoms": "Hf6–O15", "group": "OH₂", "length_ang": 2.311, "bond_order": 0.32, "charge": -0.72, "hydrogen_bonds_accepted": 0, "angle_from_the_leaving_atom": 54}, {"atoms": "Hf6–O17", "group": "OH", "length_ang": 2.007, "bond_order": 0.85, "charge": -0.86, "hydrogen_bonds_accepted": 0, "angle_from_the_leaving_atom": 83}], "other_imaginary_modes_counted_as_real_per_cm": ["15i"]}, {"point": "the products' complex", "molecules": "HfH₁₀PO₉⁺ + TiH₃O₄⁻ + H₂O", "free_energy_at_25_C_kJ_per_mol": {"ωB97M-V": -78.4, "PBE0-D3(BJ)": -73.9, "r²SCAN-D4": -82.2, "LC-ωPBE-D3(BJ)": -83.9, "ωB97M-V in C-PCM": -104.9}, "energy_without_thermal_terms_by_ωB97M-V_kJ_per_mol": -156.9, "centre": "Hf6", "centre's_charge": 1.74, "centre's_neighbours": [{"atoms": "Hf6–O5", "group": "O(Ti), which leaves", "length_ang": 4.217, "bond_order": 0, "charge": -0.77, "hydrogen_bonds_accepted": 2}, {"atoms": "Hf6–O7", "group": "OH", "length_ang": 1.992, "bond_order": 0.89, "charge": -0.85, "hydrogen_bonds_accepted": 0}, {"atoms": "Hf6–O8", "group": "OH", "length_ang": 1.99, "bond_order": 0.88, "charge": -0.85, "hydrogen_bonds_accepted": 0}, {"atoms": "Hf6–O9", "group": "OH₂", "length_ang": 2.248, "bond_order": 0.37, "charge": -0.71, "hydrogen_bonds_accepted": 0}, {"atoms": "Hf6–O14", "group": "O(P)", "length_ang": 2.084, "bond_order": 0.58, "charge": -0.95, "hydrogen_bonds_accepted": 0}, {"atoms": "Hf6–O16", "group": "OH₂", "length_ang": 2.197, "bond_order": 0.43, "charge": -0.69, "hydrogen_bonds_accepted": 0}, {"atoms": "Hf6–O17", "group": "OH₂", "length_ang": 2.196, "bond_order": 0.44, "charge": -0.69, "hydrogen_bonds_accepted": 0}]}], "barrier": {"at_25_C_kJ_per_mol": {"ωB97M-V": 68.1, "PBE0-D3(BJ)": 75.2, "r²SCAN-D4": 68.2, "LC-ωPBE-D3(BJ)": 63.6, "ωB97M-V in C-PCM": 92.2}, "range_over_the_methods_kJ_per_mol": 28.6, "that_range_as_percent_of_ωB97M-V's_barrier": 42, "by_ωB97M-V_it_runs": "from intermediate 1 to saddle 3", "its_parts_by_ωB97M-V_kJ_per_mol": {"energy_in_a_vacuum": 96.9, "the_continuum": -47.4, "zero_point_energy": 11.2, "thermal_enthalpy": -6.6, "minus_T_times_entropy": 14.0}, "the_same_rise_by_the_structures'_B3LYP-D4_kJ_per_mol": 84.9}, "rates": [{"celsius": 25, "barrier_by_ωB97M-V_kJ_per_mol": 68.1, "log10_of_the_rate_per_second_with_1_mol_per_L_of_etchant": {"ωB97M-V": 0.9, "PBE0-D3(BJ)": -0.4, "r²SCAN-D4": 0.8, "LC-ωPBE-D3(BJ)": 1.7, "ωB97M-V in C-PCM": -3.4}}, {"celsius": 80, "barrier_by_ωB97M-V_kJ_per_mol": 70.4, "log10_of_the_rate_per_second_with_1_mol_per_L_of_etchant": {"ωB97M-V": 2.5, "PBE0-D3(BJ)": 1.4, "r²SCAN-D4": 2.4, "LC-ωPBE-D3(BJ)": 3.1, "ωB97M-V in C-PCM": -1.1}}, {"celsius": 160, "barrier_by_ωB97M-V_kJ_per_mol": 73.8, "log10_of_the_rate_per_second_with_1_mol_per_L_of_etchant": {"ωB97M-V": 4.1, "PBE0-D3(BJ)": 3.2, "r²SCAN-D4": 4.0, "LC-ωPBE-D3(BJ)": 4.6, "ωB97M-V in C-PCM": 1.1}}], "another_path": {"mechanism": "binding first: the metal takes a new group, beside its waters or in place of one, and the bond breaks afterwards", "points": ["the reactants' complex", "saddle 1", "intermediate 1", {"point": "saddle 4", "what": "Between the two ends of its descents, Hf6–O5 breaks.", "unstable_mode_per_cm": "99i", "that_mode_mostly_changes": ["O5–Hf6"], "free_energy_at_25_C_kJ_per_mol": {"ωB97M-V": -38.3, "PBE0-D3(BJ)": -25.3, "r²SCAN-D4": -39.0, "LC-ωPBE-D3(BJ)": -38.1, "ωB97M-V in C-PCM": -58.4}, "energy_without_thermal_terms_by_ωB97M-V_kJ_per_mol": -131.5, "centre": "Hf6", "centre's_charge": 1.75, "centre's_neighbours": [{"atoms": "Hf6–O5", "group": "O(Ti), which leaves", "length_ang": 2.858, "bond_order": 0.14, "charge": -0.77, "hydrogen_bonds_accepted": 2}, {"atoms": "Hf6–O7", "group": "OH", "length_ang": 1.994, "bond_order": 0.87, "charge": -0.85, "hydrogen_bonds_accepted": 0, "angle_from_the_leaving_atom": 81}, {"atoms": "Hf6–O8", "group": "OH", "length_ang": 2.004, "bond_order": 0.87, "charge": -0.84, "hydrogen_bonds_accepted": 0, "angle_from_the_leaving_atom": 137}, {"atoms": "Hf6–O9", "group": "OH₂", "length_ang": 2.236, "bond_order": 0.38, "charge": -0.72, "hydrogen_bonds_accepted": 0, "angle_from_the_leaving_atom": 81}, {"atoms": "Hf6–O14", "group": "O(P)", "length_ang": 2.128, "bond_order": 0.53, "charge": -0.96, "hydrogen_bonds_accepted": 0, "angle_from_the_leaving_atom": 70}, {"atoms": "Hf6–O16", "group": "OH₂", "length_ang": 2.288, "bond_order": 0.34, "charge": -0.7, "hydrogen_bonds_accepted": 0, "angle_from_the_leaving_atom": 59}, {"atoms": "Hf6–O17", "group": "OH₂", "length_ang": 2.22, "bond_order": 0.44, "charge": -0.68, "hydrogen_bonds_accepted": 0, "angle_from_the_leaving_atom": 144}]}, "the products' complex"], "barrier_at_25_C_kJ_per_mol": {"ωB97M-V": 68.9, "PBE0-D3(BJ)": 71.0, "r²SCAN-D4": 66.4, "LC-ωPBE-D3(BJ)": 68.8, "ωB97M-V in C-PCM": 85.1}}, "net_reaction": {"about": "That bond's reaction with the neutral reagent, between separate molecules in the continuum with no explicit water, each at 1 mol/L but for water, which is pure. Against eight measured equilibria, ωB97M-V's net reactions are 28 kJ/mol (109%) too favourable for the four in which HF replaces a borate's OH, and 6 (47%) off on average for the rest.", "smiles": "O=P(O)(O)O + [OH][Ti]([OH])([OH])[O][Hf]([OH])([OH])[OH] >> O=P(O)(O)[O][Hf]([OH])([OH])[OH] + [OH][Ti]([OH])([OH])[OH]", "free_energy_at_25_C_kJ_per_mol": {"ωB97M-V": -11.7, "PBE0-D3(BJ)": -11.1, "r²SCAN-D4": -8.6, "LC-ωPBE-D3(BJ)": -14.4, "CCSD(T)": -2.3, "ωB97M-V in C-PCM": -2.4}, "energy_without_thermal_terms_by_ωB97M-V_kJ_per_mol": -6.9}, "starts_in_the_search": 9819, "series": ["Hf(OH)₃ bound to a metal through O, in which what changes is the group that leaves", "Hf(OH)₃–OTi(OH)₃ with each etchant"], "structures_ang": {"the separate cluster": ["O -1.868 -0.733 -0.829", "Ti -1.144 0.907 -1.167", "O -2.305 2.249 -0.706", "O -0.776 1.115 -2.953", "O 0.347 0.923 -0.173", "Hf 1.248 -0.377 1.048", "O 1.393 0.320 2.903", "O 3.083 -0.868 0.492", "O -0.031 -1.913 0.957", "H -1.356 -1.322 -0.225", "H -2.682 2.378 0.179", "H -0.194 0.531 -3.464", "H 0.647 0.546 3.477", "H 3.427 -0.907 -0.412", "H 0.211 -2.847 0.873"], "the reactants' complex": ["O 2.137 -2.806 -3.022", "Ti 1.300 -1.535 -2.019", "O 2.496 -0.363 -1.143", "O 0.285 -0.486 -3.101", "O 0.309 -2.219 -0.726", "Hf -0.582 -1.742 1.042", "O -1.408 -0.488 2.709", "O 0.460 -2.860 2.322", "O 1.003 -0.121 1.161", "O -0.682 1.584 -1.628", "P 0.331 2.472 -0.940", "O 1.786 2.188 -1.515", "O 0.105 4.004 -1.331", "O 0.331 2.412 0.566", "O -2.189 -2.924 0.948", "O -1.832 2.014 2.122", "O -1.811 -0.231 -0.124", "H 2.260 -3.733 -2.761", "H 3.456 -0.504 -1.152", "H -0.136 0.299 -2.662", "H -0.963 -0.562 3.568", "H 0.183 -3.617 2.855", "H 0.717 0.829 1.074", "H 1.704 -0.223 0.472", "H -1.576 0.497 2.541", "H 2.094 1.241 -1.397", "H -2.978 -2.846 0.396", "H -1.065 2.242 1.534", "H -1.785 2.634 2.865", "H -0.018 4.167 -2.282", "H -1.377 0.476 -0.696", "H -2.556 0.198 0.325"], "saddle 1": ["O 2.546 0.627 -0.969", "Ti 1.368 -0.847 -1.317", "O 2.561 -2.153 -1.826", "O 0.422 0.095 -2.695", "O 0.735 -0.842 0.313", "Hf 0.324 0.395 1.929", "O 0.570 2.110 0.392", "O 1.038 -0.418 3.602", "O -0.760 1.769 2.916", "O -2.094 0.434 -2.264", "P -2.522 0.220 -0.756", "O -4.093 0.527 -0.794", "O -2.398 -1.237 -0.357", "O -1.807 1.180 0.160", "O -0.293 -2.324 -1.672", "O 2.531 0.924 1.682", "O -1.332 -1.105 2.047", "H 3.186 0.922 -1.634", "H 2.808 -2.912 -1.273", "H 0.804 0.945 -2.964", "H -0.328 2.019 -0.020", "H 1.889 -0.862 3.717", "H -1.448 2.322 2.523", "H -1.093 0.312 -2.444", "H -4.318 1.461 -0.948", "H 1.226 1.883 -0.303", "H -0.533 -2.483 -2.597", "H -1.120 -2.005 -1.220", "H 3.161 0.395 2.195", "H 2.789 0.833 0.720", "H -1.788 -1.253 1.158", "H -2.030 -0.933 2.699"], "intermediate 1": ["O 2.980 0.452 -0.684", "Ti 2.869 -1.051 0.402", "O 4.473 -1.425 1.169", "O 2.264 -2.523 -0.586", "O 1.642 -0.606 1.567", "Hf -0.197 0.316 1.476", "O -1.284 -1.296 2.123", "O -0.127 1.337 3.147", "O 0.839 1.878 0.209", "O -0.027 -2.579 -1.864", "P -1.164 -1.771 -1.118", "O -2.241 -1.441 -2.103", "O -1.699 -2.721 0.035", "O -0.527 -0.559 -0.438", "O -2.845 1.165 -1.624", "O -0.542 2.681 -1.928", "O -2.032 1.463 0.888", "H 3.782 0.732 -1.152", "H 4.694 -1.361 2.111", "H 2.893 -3.180 -0.924", "H -1.573 -1.459 3.031", "H -0.235 1.882 3.931", "H 0.306 2.221 -0.566", "H 0.855 -2.599 -1.370", "H -2.712 0.210 -1.872", "H -1.604 -2.278 0.951", "H -3.738 1.407 -1.908", "H -0.776 3.621 -1.939", "H 1.680 1.524 -0.182", "H -1.402 2.199 -1.917", "H -2.404 1.379 -0.038", "H -2.150 2.382 1.173"], "saddle 2": ["O 2.015 -0.823 1.690", "Ti 1.367 -0.866 -0.062", "O 1.345 -2.401 -0.984", "O 1.291 0.714 -1.135", "O -0.397 -0.658 0.430", "Hf -1.458 0.894 1.578", "O 0.178 2.281 0.724", "O 0.126 0.361 3.063", "O -2.018 2.459 2.662", "O -1.033 1.246 -2.424", "P -2.293 0.610 -1.667", "O -1.956 -0.888 -1.405", "O -3.504 0.847 -2.497", "O -2.344 1.283 -0.260", "O 3.569 -0.830 -0.534", "O -2.806 -0.389 2.295", "O -0.464 -2.547 -2.937", "H 2.893 -1.127 1.966", "H -0.157 1.056 -1.984", "H 2.089 0.996 -1.609", "H 0.828 2.636 1.350", "H 0.942 -0.089 2.684", "H -1.719 3.360 2.832", "H 0.695 1.857 -0.014", "H 0.428 1.054 3.671", "H -1.145 -0.894 -0.449", "H 4.079 -0.072 -0.203", "H 3.799 -0.913 -1.474", "H -3.004 -1.270 1.951", "H 0.691 -2.552 -1.731", "H -0.930 -3.390 -3.042", "H -1.108 -1.945 -2.486"], "intermediate 2": ["O 0.156 1.229 -2.725", "Ti -0.742 -0.680 -2.577", "O -0.614 -1.143 -4.144", "O -2.421 0.128 -2.242", "O 0.879 -1.087 -1.459", "Hf 1.017 -1.042 0.676", "O -0.184 -2.697 0.662", "O 2.828 -1.860 0.764", "O 2.121 0.934 0.379", "O 0.087 2.422 -0.408", "P -0.956 1.805 0.535", "O -2.378 1.788 -0.191", "O -1.138 2.531 1.841", "O -0.568 0.307 0.743", "O -0.154 1.250 3.947", "O -1.436 -2.456 -1.641", "O 1.033 -0.751 2.849", "H -0.244 1.813 -3.389", "H -2.425 1.184 -0.996", "H -3.017 0.365 -2.969", "H -0.736 -2.937 1.420", "H 1.703 -1.246 -1.945", "H 2.935 0.936 -0.147", "H 0.143 1.742 -1.846", "H 0.579 0.041 3.313", "H 3.742 -1.577 0.882", "H 0.477 1.843 4.384", "H -1.044 -2.637 -0.726", "H 1.506 1.633 0.003", "H -2.398 -2.561 -1.569", "H 1.774 -1.050 3.397", "H -0.525 1.775 3.178"], "saddle 3": ["O 2.353 1.287 -1.051", "Ti 2.361 -0.771 -0.409", "O 1.741 -2.110 0.829", "O 3.766 -1.369 -1.019", "O 1.005 -1.053 -1.736", "Hf -1.771 -0.649 -0.394", "O -2.924 1.274 -0.438", "O -3.227 -1.209 0.837", "O -0.731 -2.407 0.410", "O -1.248 2.828 0.727", "P -0.190 1.900 1.277", "O 1.249 2.354 1.080", "O -0.479 1.821 2.865", "O -0.372 0.455 0.733", "O -0.871 0.637 -2.090", "O 2.939 0.361 1.330", "O -2.405 -1.670 -2.001", "H 1.889 1.874 -0.385", "H 2.255 -2.924 0.932", "H -0.641 1.551 -1.860", "H -3.779 1.282 0.021", "H -4.085 -0.804 1.017", "H -1.163 -2.883 1.136", "H 0.279 -2.346 0.624", "H 2.353 1.167 1.443", "H 1.936 1.446 -1.912", "H 0.174 1.294 3.355", "H -2.352 2.001 -0.002", "H 2.876 -0.149 2.153", "H -0.005 0.131 -2.165", "H 1.128 -1.742 -2.405", "H -2.061 -1.577 -2.900"], "the products' complex": ["O 0.849 -1.389 -2.866", "Ti 2.407 -0.923 -1.898", "O 2.613 0.953 -1.896", "O 3.889 -1.748 -2.612", "O 2.105 -1.363 -0.280", "Hf -1.935 -0.218 0.107", "O -3.182 1.235 -0.440", "O -3.272 -1.693 0.132", "O -0.399 -1.849 0.300", "O 1.738 2.398 0.047", "P 0.970 1.590 1.164", "O 1.905 0.396 1.616", "O 0.716 2.491 2.326", "O -0.288 0.988 0.522", "O -1.480 1.900 3.717", "O -1.366 -0.396 -2.007", "O -2.242 -0.101 2.278", "H 2.076 1.848 -0.743", "H 2.901 1.425 -2.693", "H 4.456 -2.379 -2.142", "H -2.968 2.130 -0.738", "H -3.343 -2.557 0.557", "H 0.572 -1.702 0.071", "H -0.632 -2.747 0.019", "H -0.499 -0.801 -2.359", "H 2.039 -0.312 0.900", "H -1.216 1.629 4.609", "H 0.887 -1.413 -3.835", "H -1.672 0.266 -2.646", "H -0.634 2.162 3.257", "H -3.040 -0.497 2.664", "H -1.952 0.677 2.870"], "saddle 4": ["O 3.292 0.750 -0.995", "Ti 2.101 -0.284 -2.024", "O 2.063 -2.048 -1.365", "O 2.569 -0.254 -3.806", "O 0.534 0.337 -1.736", "Hf -1.384 -0.648 0.138", "O -2.341 1.006 -0.429", "O -2.883 -1.979 0.148", "O 0.100 -2.316 0.262", "O 0.472 2.484 -0.217", "P 0.792 1.803 1.185", "O 2.362 1.637 1.259", "O 0.345 2.687 2.301", "O 0.159 0.406 1.156", "O -1.521 1.489 3.805", "O -1.432 -1.298 -2.055", "O -2.046 -0.541 2.255", "H 4.252 0.648 -1.089", "H 2.843 -2.625 -1.366", "H 1.990 0.062 -4.517", "H -1.892 1.843 -0.615", "H -3.339 -2.413 0.880", "H 0.922 -2.280 -0.338", "H -0.286 -3.199 0.148", "H -0.747 -0.693 -2.428", "H 2.783 1.275 0.408", "H -0.846 2.006 3.288", "H 0.472 1.784 -0.941", "H -2.266 -1.117 -2.518", "H -2.296 2.069 3.870", "H -1.835 0.251 2.852", "H -2.938 -0.842 2.485"]}, "run_times": ["search by a learned potential (OrbMol-v2) plus a model of solvation (32 atoms): 949 s on 32 vCPUs (Intel Xeon).", "convergence of saddles, with the descents to their ends, by B3LYP-D4 in C-PCM water, in PySCF, 11 runs (32 atoms): 1,121 to 2,042 s each on 16 vCPUs (AMD EPYC, Intel Xeon).", "relaxation of the lowest candidates by B3LYP-D4 in C-PCM water, in PySCF, 7 runs (32 atoms): 559 to 1,381 s each on 16 vCPUs (AMD EPYC, Intel Xeon).", "search by a learned potential (OrbMol-v2) plus a model of solvation, 6 runs (14 to 32 atoms): 138 to 2,218 s each on 16 vCPUs (AMD EPYC, Intel Xeon).", "vibrations by B3LYP-D4 in C-PCM water, in PySCF, 9 runs (32 atoms): 1,466 to 2,176 s each on 32 vCPUs (AMD EPYC, Intel Xeon).", "def2-TZVPD single points in PySCF, in four functionals in SMD water, and in ωB97M-V also in C-PCM and a vacuum, 17 runs (32 atoms): 1,468 to 2,983 s each on 8 vCPUs (AMD EPYC, Intel Xeon).", "relaxation of the lowest candidates by B3LYP-D4 in C-PCM water, in PySCF, 2 runs (14 to 15 atoms): 258 to 402 s each on 8 vCPUs (AMD EPYC, Intel Xeon).", "vibrations by B3LYP-D4 in C-PCM water, in PySCF, 4 runs (14 to 17 atoms): 200 to 291 s each on 16 vCPUs (AMD EPYC).", "relaxation of the lowest candidates by B3LYP-D4 in C-PCM water, in PySCF, 4 runs (8 to 17 atoms): 66 to 276 s each on 4 vCPUs (AMD EPYC, Intel Xeon).", "def2-TZVPD single points in PySCF, in four functionals in SMD water, and in ωB97M-V also in C-PCM and a vacuum, 6 runs (8 to 17 atoms): 177 to 502 s each on 4 vCPUs (AMD EPYC, Intel Xeon).", "search by a learned potential (OrbMol-v2) plus a model of solvation, 2 runs (8 to 9 atoms): 161 to 205 s each on 4 vCPUs (AMD EPYC, Intel Xeon).", "vibrations by B3LYP-D4 in C-PCM water, in PySCF, 2 runs (8 to 9 atoms): 79 to 149 s each on 4 vCPUs (AMD EPYC)."]}